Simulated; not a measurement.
{"formula": "NaSmP4O12", "space_group": "P2_1/c", "property": "orbital make-up of the electronic states", "method": {"name": "r²SCAN, with Löwdin's projections of the states", "program": "our DFT code", "known_error": "In our tests on 61 crystals, our DFT code and VASP agreed within 0.05 eV on a centre and 1 point on a share nine times in ten, but another choice of orbitals often changes a share by 10 to 60% of itself, and typically moves a centre by 0.1 eV, or by 0.3 for an early metal's d and 0.7 for a metal's p."}, "notes": ["Our DFT code projects the states on free atoms' orbitals, made orthogonal by Löwdin's method, and our own script averages over energy, so counts and shares are approximate.", "A shell's centre is the mean energy of the middle 80% of its filled states, over all its element's atoms, and its marks are the means around their 10% and 90% points. Its count includes its share of the bonds, so a formally empty shell has one too.", "What a shell has below the lowest energy that is counted, as in the 2s bands of N, O and F, is left out, so its count can be short.", "Energies are from the valence-band top, and states are counted down to −12 eV. A shell may have gaps between its marks, so its centre is a mean and needn't be a level. Weight in a distant band can pull a mark far out, and the centre too.", "The shares of the highest filled and the lowest empty state are means over any states that are degenerate with them. Those within 0.3 eV can differ, since a flatter band nearby can outweigh that state.", "The d shell of Sm is wide enough to take in part of the neighbours' states, so its weight in the filled states can be too high.", "The remaining notes are on the crystal's structure and ground state.", "Sm is calculated as trivalent, with its 4f electrons held in the core, so their moment and levels are left out. Its PAW file is pslibrary's, regenerated with an added f projector that was set by agreement with VASP.", "Sm's empty 4f level may really lie below the conduction band, and narrow the gap.", "The gap in r²SCAN is usually too narrow, unless a real 4f level lies inside it."], "caution": "Some of these results are doubtful; see the notes after them.", "structure": {"cell": {"a": 7.195, "b": 13.088, "c": 12.145, "beta": 125.75}, "sites": [["Na", "4e", 0.0635, 0.2221, 0.0641], ["Sm", "4e", 0.4626, 0.2181, 0.9765], ["P", "4e", 0.006, 0.6015, 0.2574], ["P", "4e", 0.1147, 0.6149, 0.7356], ["P", "4e", 0.3418, 0.6285, 0.1954], ["P", "4e", 0.4279, 0.0902, 0.6983], ["O", "4e", 0.0747, 0.5132, 0.7896], ["O", "4e", 0.0936, 0.1468, 0.8985], ["O", "4e", 0.0953, 0.6252, 0.1672], ["O", "4e", 0.1913, 0.6085, 0.4059], ["O", "4e", 0.2019, 0.1659, 0.2943], ["O", "4e", 0.2167, 0.6892, 0.849], ["O", "4e", 0.299, 0.5804, 0.7093], ["O", "4e", 0.3237, 0.7113, 0.1052], ["O", "4e", 0.343, 0.1618, 0.5827], ["O", "4e", 0.3498, 0.522, 0.1337], ["O", "4e", 0.3589, 0.11, 0.7906], ["O", "4e", 0.476, 0.1329, 0.1562]], "relaxed_in": "r²SCAN", "starting_structure": "a measured one from the Crystallography Open Database"}, "values": {"filled_shells": {"Sm 5d": {"electrons_per_atom": 1.1, "centre_eV": -3.4, "lower_mark_eV": -5.6, "upper_mark_eV": -0.9}, "P 3p": {"electrons_per_atom": 1.1, "centre_eV": -5.5, "lower_mark_eV": -9.9, "upper_mark_eV": -1.8}, "O 2p": {"electrons_per_atom": 5.0, "centre_eV": -2.63, "lower_mark_eV": -6.8, "upper_mark_eV": -0.4}}, "shares_within_0.3_eV_of_the_valence_band_top_percent": {"O 2p": 97, "P 3p": 1, "the rest": 2}, "shares_within_0.3_eV_of_the_conduction_band_bottom_percent": {"Sm 5d": 27, "O 2p": 3, "P 3p": 1, "the rest": 68}, "shares_of_the_highest_filled_state_percent": {"O 2p": 97, "P 3p": 1, "the rest": 2}, "shares_of_the_lowest_empty_state_percent": {"Sm 5d": 13, "O 2p": 2, "the rest": 85}}, "ground_state": {"method": "r²SCAN", "program": "our DFT code", "energy_above_hull_meV_per_atom": 0, "magnetic_order_without_4f_moments": "none"}, "notes_on_the_results": {"notes": ["The rest of the states lies in shells that aren't named, such as most elements' outer s, or in no orbital, as between the atoms. At the conduction-band bottom it is so large that the named shells are a poor description. Most metals' empty p shells aren't projected on, so their neighbours' counts and shares take in part of that weight."]}, "run_times": {"this_property": ["Our DFT code, r²SCAN single point with density of states (72 atoms, 36 k-points, 240-point k-mesh for the density of states): 6.4 min on 16 vCPUs (AMD EPYC)."]}}